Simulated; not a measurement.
{"formula": "Co5IrGa6", "space_group": "Cmmm", "property": "relaxed structure and formation energy", "method": {"name": "r²SCAN", "program": "dft", "known_error": "On magnetic metals in our tests, it missed measured formation enthalpies by 0.08 eV per atom and volumes by 2% on average. Its competing phases and elements may have used any of our builds. Put on one zero, their energies agreed within 0.13 meV per atom in nine of ten, but about one magnetic run in fifty ended in another state."}, "notes": ["A learned potential took the relaxation's first steps, and DFT finished it. No distortion of lower symmetry was looked for, except any that an order of spins or orbitals brings, so the crystal may be unstable against one.", "The values with spin–orbit coupling rest on a further run, with no atom moved and the spins started along c. All the others leave it out.", "The hull is built from a list of measured and predicted phases of these elements, in the same method. Most of those were relaxed by a learned potential and then loosely by DFT, which in a few left the potential's cell as it was.", "In our tests the cohesive energies of 22 transition metals missed by 0.4 eV per atom on average, and a compound carries its elements' errors in proportion.", "The states at the Fermi level are averaged over about 0.1 eV.", "A label such as Co1 counts that element's sites, in the structure's order.", "The formation energy is relative to ferromagnetic fcc Co (lower in r²SCAN than its usual form), fcc Ir and α-Ga.", "Our list of phases has no other structure of this formula, so none was compared.", "r²SCAN puts the magnetic metals Cr, Fe and Co too low in energy beside many of their compounds, so one that has been made can seem unstable, most of all where that element is among its competing phases. In our tests, the formation energies of CoSb, Co₂P, Zr₂Co, HfCo₂, FeGe, FeSi and Cr₃Si lay about 0.1 to 0.2 eV per atom above measured ones, but those of Pt's alloys with Cr or Fe (CrPt₃, FePt, FePt₃ and Fe₃Pt) lay about as far below.", "r²SCAN can give a metal moments that are too large, or that the real one lacks, and can choose the wrong order."], "structure": {"cell": {"a": 4.119, "b": 12.353, "c": 5.71}, "sites": [["Co", "2a", 0, 0, 0], ["Co", "4i", 0, 0.3327, 0], ["Co", "4j", 0, 0.334, 0.5], ["Ir", "2d", 0, 0, 0.5], ["Ga", "4l", 0, 0.5, 0.2381], ["Ga", "8n", 0, 0.1705, 0.2455]], "relaxed_in": "r²SCAN", "before_relaxation": {"source": "a calculated one from the Alexandria database", "space_group": "Cmmm", "cell": {"a": 4.138, "b": 12.418, "c": 5.803}, "sites": [["Co", "2a", 0, 0, 0], ["Co", "4i", 0, 0.3331, 0], ["Co", "4j", 0, 0.3337, 0.5], ["Ir", "2d", 0, 0, 0.5], ["Ga", "4l", 0, 0.5, 0.2379], ["Ga", "8n", 0, 0.1708, 0.2453]]}}, "values": {"formation_energy_eV_per_atom": -0.227, "energy_above_hull_meV_per_atom": 24, "cohesive_energy_eV_per_atom": 4.21, "band_gap_eV": 0.0, "states_at_fermi_level_per_eV_per_atom": 0.27, "unenhanced_sommerfeld_coefficient_mJ_per_K2_per_mol_of_atoms": 0.65, "density_g_per_cm3": 10.35, "volume_Å3_per_atom": 12.1, "magnetic_order": "ferrimagnetic", "kind_of_order_is_decided_in_this_method": true, "net_moment_μB_per_formula_unit": 0.25, "formation_energy_with_spin_orbit_eV_per_atom": -0.223, "band_gap_with_spin_orbit_eV": 0.0, "states_at_fermi_level_with_spin_orbit_per_eV_per_atom": 0.28, "dimensions_of_bonding": 3, "is_polar": false, "nearest_neighbours_Å": {"Co–Ga": 2.44, "Ir–Ga": 2.55}, "neighbours": {"Co1": "8 Ga (4 at 2.47 and 4 at 2.53 Å), 2 Ir at 2.85 Å and 4 Co at 2.92 Å", "Co2": "8 Ga (2 at 2.44, 2 at 2.47 and 4 at 2.49 Å) and 6 Co (2 at 2.85, 2 at 2.90 and 2 at 2.92 Å)", "Co3": "8 Ga (2 at 2.49, 4 at 2.52 and 2 at 2.54 Å), 4 Co (2 at 2.85 and 2 at 2.92 Å) and 2 Ir at 2.91 Å", "Ir": "8 Ga (4 at 2.55 and 4 at 2.56 Å) and 6 Co (2 at 2.85 and 4 at 2.91 Å)", "Ga1": "6 Co (4 at 2.47 and 2 at 2.54 Å), 2 Ir at 2.55 Å and 6 Ga (1 at 2.72, 4 at 2.95 and 1 at 2.99 Å)", "Ga2": "7 Co at 2.44 to 2.53 Å, 1 Ir at 2.56 Å and 6 Ga at 2.80 to 2.95 Å"}, "lowest_mixture_of_other_formulas": [{"formula": "CoGa", "space_group": "Pm-3m", "share_of_atoms": 0.722, "formation_energy_eV_per_atom": -0.189, "structure_is_from": "the Materials Project"}, {"formula": "Ir3Ga5", "space_group": "P-4n2", "share_of_atoms": 0.222, "formation_energy_eV_per_atom": -0.517, "structure_is_from": "the Materials Project"}, {"formula": "Co", "share_of_atoms": 0.056}], "energy_above_that_mixture_meV_per_atom": 24}, "run_times": {"relaxation_and_ground_state": ["The learned potential PET-OMat, first guess at the structure, which DFT may not use (12 atoms): 13 s on 4 vCPUs (Intel Xeon).", "r²SCAN single point, 9 runs (12 atoms): from 12 s (216 k-points, light settings) to 54 s (216 k-points, spin-polarised, light settings) on 4 vCPUs (AMD EPYC), summing to 4.3 min.", "r²SCAN single point, 21 runs (spin-polarised): from 8 s (12 atoms, 300 k-points, light settings) to 74 s (24 atoms, 150 k-points, light settings) on 16 vCPUs (AMD EPYC), summing to 12 min.", "r²SCAN relaxation, 5 runs (spin-polarised): from 21 s to 48 s (both of those: 12 atoms, 270 k-points, 5 steps) on 16 vCPUs (AMD EPYC), summing to 2.9 min.", "r²SCAN single point, with its SCF unconverged (12 atoms, 216 k-points, spin-polarised, light settings): 11 min on 4 vCPUs (AMD EPYC).", "r²SCAN single point, 6 runs (spin-polarised, light settings): from 22 s (24 atoms, 120 k-points) to 2.2 min (12 atoms, 216 k-points) on 16 vCPUs (AMD EPYC), summing to 6.0 min.", "r²SCAN single point (12 atoms, 216 k-points, spin-polarised, light settings): 1.8 min on 4 vCPUs (AMD EPYC).", "r²SCAN single point with band energies (12 atoms, 576 k-points, bands at 256 k-points, spin-polarised): 36 s on 16 vCPUs (AMD EPYC).", "r²SCAN single point with density of states (12 atoms, 144 k-points, 1,152-point k-mesh for the density of states, spin-polarised): 24 s on 16 vCPUs (AMD EPYC).", "r²SCAN+SOC single point with density of states (12 atoms, 144 k-points, 1,152-point k-mesh for the density of states): 60 s on 16 vCPUs (AMD EPYC).", "Together these used 7.2 vCPU-hours."]}}